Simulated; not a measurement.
{"formula": "Hg2TcBr8", "space_group": "C2/m", "property": "relaxed structure and formation energy", "method": {"name": "r²SCAN+rVV10", "program": "dft", "known_error": "On layered crystals in our tests, it missed measured formation enthalpies by 0.08 eV per atom and volumes by 1.9% on average. Its competing phases and elements may have used any of our builds. Put on one zero, their energies agreed within 0.13 meV per atom in nine of ten, but about one magnetic run in fifty ended in another state."}, "notes": ["The values with spin–orbit coupling rest on a further run, with no atom moved and the spins started along c. All the others leave it out.", "The hull is built from a list of measured and predicted phases of these elements, in the same method. Most of those were relaxed by a learned potential and then loosely by DFT, which in a few left the potential's cell as it was.", "In our tests the cohesive energies of 22 transition metals missed by 0.4 eV per atom on average, and a compound carries its elements' errors in proportion.", "The density takes Tc's mass number as 98.", "A label such as Br1 counts that element's sites, in the structure's order.", "The formation energy is relative to solid Hg, hcp Tc and solid Br₂.", "Our list of phases has no other structure of this formula, so none was compared.", "Technetium has no stable isotope, so this crystal is radioactive.", "Its gap is called direct or indirect in the zone of the magnetic cell, which is twice as large as the crystal's primitive cell and folds its bands.", "Without a U, the gap in r²SCAN+rVV10 of a compound with moments on an open d shell can be several times too narrow.", "r²SCAN+rVV10 can choose the wrong magnetic order, or give one to a crystal that really has none."], "values": {"formation_energy_eV_per_atom": -0.528, "energy_above_hull_meV_per_atom": 25, "cohesive_energy_eV_per_atom": 2.35, "band_gap_eV": 1.31, "gap_is_direct": false, "least_direct_gap_eV": 1.33, "density_g_per_cm3": 5.67, "volume_Å3_per_atom": 30.33, "magnetic_order": "antiferromagnetic", "kind_of_order_is_decided_in_this_method": true, "net_moment_μB_per_formula_unit": 0.0, "formation_energy_with_spin_orbit_eV_per_atom": -0.523, "band_gap_with_spin_orbit_eV": 1.26, "dimensions_of_bonding": 2, "is_polar": false, "nearest_neighbours_Å": {"Tc–Br": 2.52, "Hg–Br": 2.7}, "neighbours": {"Hg": "6 Br (2 at 2.70, 2 at 2.79 and 2 at 3.03 Å) [HgBr₆ octahedron, uneven bonds, angles 77 to 98°]", "Tc": "6 Br at 2.52 Å [TcBr₆ octahedron]", "Br1": "1 Tc at 2.52 Å and 2 Hg at 3.03 Å", "Br2": "2 Hg at 2.70 Å (82° apart)", "Br3": "1 Tc at 2.52 Å and 1 Hg at 2.79 Å (Tc–Br–Hg 99°)"}, "shortest_distances_of_other_pairs_Å": {"Hg–Hg": 3.55}, "lowest_mixture_of_other_formulas": [{"formula": "HgBr2", "space_group": "Cmc2_1", "share_of_atoms": 0.545, "formation_energy_eV_per_atom": -0.542, "structure_is_from": "the Materials Project"}, {"formula": "TcBr4", "space_group": "Pbca", "share_of_atoms": 0.455, "formation_energy_eV_per_atom": -0.566, "structure_is_from": "the Materials Project"}], "energy_above_that_mixture_meV_per_atom": 25}, "structure": {"cell": {"a": 12.351, "b": 8.105, "c": 6.665, "beta": 89.62}, "sites": [["Hg", "4h", 0, -0.2809, 0.5], ["Tc", "2a", 0, 0, 0], ["Br", "4i", 0.1222, 0, 0.6954], ["Br", "4i", 0.3592, 0, 0.3452], ["Br", "8j", 0.1183, 0.22, 0.1503]], "relaxed_in": "r²SCAN+rVV10", "before_relaxation": {"source": "a calculated one from the Alexandria database", "space_group": "C2/m", "cell": {"a": 16.528, "b": 7.46, "c": 6.697, "beta": 96.4}, "sites": [["Hg", "4i", 0.1613, 0, 0.4863], ["Tc", "2a", 0, 0, 0], ["Br", "4i", 0.1412, 0, 0.8751], ["Br", "4i", 0.2997, 0, 0.3607], ["Br", "8j", 0.0508, 0.2376, 0.2499]]}}, "notes_on_the_results": {"notes": ["DFT reaches this structure both by itself and after a learned potential has taken the relaxation's first steps. No distortion of lower symmetry was looked for, except any that an order of spins or orbitals brings, so the crystal may be unstable against one.", "Through its 6 Br, Hg shares edges with 2 Hg and 2 Tc. Through its 6 Br, Tc shares edges with 4 Hg.", "The strongest bonds, judged by their lengths, form layers, and the shortest contact between those is Br–Br at 3.71 Å."]}, "run_times": {"relaxation_and_ground_state": ["The learned potential PET-MAD, first guess at the structure, which DFT may not use (11 atoms): 10 s on 4 vCPUs (AMD EPYC).", "r²SCAN+rVV10 single point, 5 runs (11 atoms): from 16 s (24 k-points, spin-polarised) to 25 s (32 k-points, spin-polarised, light settings) on 4 vCPUs (Intel Xeon), summing to 93 s.", "r²SCAN+rVV10 single point, 24 runs (spin-polarised, light settings): from 6 s (11 atoms, 48 k-points) to 28 s (22 atoms, 64 k-points) on 16 vCPUs, summing to 5.7 min.", "r²SCAN+rVV10 relaxation, 9 runs (spin-polarised): from 7 s (11 atoms, 24 k-points, 2 steps) to 99 s (22 atoms, 75 k-points, 5 steps) on 16 vCPUs (Intel Xeon), summing to 5.4 min.", "r²SCAN+rVV10 single point with band energies, 3 runs (22 atoms, spin-polarised): from 12 s (12 k-points, bands at 10 k-points) to 81 s (64 k-points, bands at 76 k-points) on 16 vCPUs (Intel Xeon), summing to 2.4 min.", "r²SCAN+rVV10+SOC single point with band energies (22 atoms, 12 k-points, bands at 10 k-points): 55 s on 16 vCPUs (Intel Xeon).", "Together these used 3.9 vCPU-hours."]}}